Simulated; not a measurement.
{"formula": "Sr6GaN", "space_group": "C2/m", "property": "plasma frequency and Fermi velocity", "method": {"name": "r²SCAN+rVV10", "program": "The DFT code and BoltzTraP2 26.3.1", "known_error": "In our tests on 28 metals, its plasma frequencies missed the measured ones by 13% in the median and were mostly too high, most of all in the magnets Fe and FeSn, at 1.7 and 2.6 times the measured."}, "notes": ["BoltzTraP2 interpolated the bands from 4214 irreducible k-points. The sums over the Fermi surface are at 300 K, without spin–orbit coupling. The plasma frequency is Drude's, unscreened. All electrons are taken to have one mean free path λ, which isn't calculated. Correlations that make electrons heavier are left out.", "These are the figures of the magnetic order that is given, and can change much with that order.", "The remaining notes are on the crystal's structure and ground state.", "r²SCAN+rVV10 can give a metal moments that are too large, or that the real one lacks, and can choose the wrong order."], "caution": "The crystal's structure or ground state is in some doubt; see the notes after the results.", "values": {"plasma_frequency_eV": 2.04, "rms_fermi_velocity_1e5_m_per_s": 3.07, "resistivity_times_mean_free_path_1e-16_ohm_m2": 38.7, "lowest_plasma_frequency_eV": 1.53, "highest_plasma_frequency_eV": 2.34, "resistivity_times_mean_free_path_along_best_axis_1e-16_ohm_m2": 31.5, "resistivity_times_mean_free_path_along_worst_axis_1e-16_ohm_m2": 61.9, "spin_polarisation_of_current_percent": -9}, "structure": {"cell": {"a": 7.736, "b": 11.959, "c": 6.937, "beta": 104.91}, "sites": [["Sr", "4i", 0.2364, 0, 0.6713], ["Sr", "8j", 0.1647, 0.3466, 0.7484], ["Ga", "2a", 0, 0, 0], ["N", "2d", 0, 0.5, 0.5]], "relaxed_in": "r²SCAN+rVV10", "starting_structure": "a calculated one from the Alexandria database"}, "ground_state": {"method": "r²SCAN+rVV10", "program": "dft", "energy_above_hull_meV_per_atom": 85, "magnetic_order": "ferromagnetic", "kind_of_order_is_decided_in_this_method": false}, "notes_on_the_results": {"notes": ["The plasma frequency is 2.34 eV at 2° from the normal to the ab plane, 2.16 at 2° from a and 1.53 along b, with a root mean square of 2.04.", "The resistivity times λ is 31.5 × 10⁻¹⁶ Ω m² at 6° from c, 33.8 at 6° from the normal to the bc plane and 61.9 along b, with a harmonic mean of 38.7.", "The mean plasma frequency is 1.37 eV for the majority spin and 1.51 eV for the minority spin, which add in squares. In these sums the two spins have 0.37 and 0.28 states per eV and atom, with root-mean-square velocities of 2.75 and 3.45 × 10⁵ m/s. With one relaxation time, the current's spin polarisation is 9%, in favour of the minority spin.", "The remaining notes are on the crystal's structure and ground state.", "The magnetic order is undecided, since a rougher run with opposed spins, which are slight within the atomic spheres, ended near or below parallel spins and wasn't followed up."]}, "run_times": {"this_property": ["r²SCAN+rVV10 single point with band energies, 11 runs (8 atoms, 7×7×7 k-mesh, spin-polarised): from 26 s (bands at 84 k-points) to 91 s (bands at 1,405 k-points) on 16 vCPUs (AMD EPYC), summing to 9.8 min.", "BoltzTraP2, band interpolation and Boltzmann transport, 4 runs (8 atoms, 9 bands): from 4 s (84 irreducible k-points) to 14 s (1,464 irreducible k-points) on 4 vCPUs (AMD EPYC), summing to 27 s.", "BoltzTraP2, band interpolation and Boltzmann transport (8 atoms, 9 bands, 4,214 irreducible k-points): 44 s on 32 vCPUs (Intel Xeon).", "Together these used 3.0 vCPU-hours."]}}